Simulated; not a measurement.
{"formula": "CrPO4", "space_group": "Cmcm", "property": "refractive index and optical absorption", "method": {"name": "r²SCAN+U by independent particles, moved to HSE06's gap, without excitons, local fields, phonons or spin–orbit coupling", "program": "dft", "known_error": "We have no test on magnets, and in our tests on 54 other crystals with direct gaps over 1.2 eV, it missed the refractive index measured below the gap by 3% on average."}, "notes": ["In a magnet one shift for all transitions is crude, and those within an ion's own shell, which colour many such crystals, are missing.", "The onsets share the error of HSE06's gap. In our tests on 44 magnetic insulators of 3d metals, HSE06 missed the measured gap, mostly an edge of absorption, by 0.7 eV on average, and was usually too wide.", "The remaining notes are on the crystal's structure and ground state.", "In our tests on oxides, the gap in r²SCAN with a U missed measured ones by 0.5 eV on average, and was about as often too wide as too narrow.", "r²SCAN+U can choose the wrong magnetic order, or give one to a crystal that really has none."], "caution": "Some of these results are doubtful; see the notes after them.", "structure": {"cell": {"a": 5.174, "b": 7.778, "c": 6.166}, "sites": [["Cr", "4a", 0, 0, 0], ["P", "4c", 0, 0.3498, 0.25], ["O", "8f", 0, 0.2462, 0.0437], ["O", "8g", 0.2462, 0.4699, 0.25]], "relaxed_in": "r²SCAN+U (U = 1 eV on Cr)", "starting_structure": "a calculated one from the Materials Project"}, "values": {"refractive_index_at_long_wavelengths": 1.85, "electronic_permittivity": 3.42, "refractive_index_at_589_nm": 1.88, "refractive_index_at_589_nm_by_polarisation": {"along a": 1.84, "along b": 1.9, "along c": 1.9}, "birefringence_at_long_wavelengths": 0.063, "birefringence_at_589_nm": 0.065, "abbe_number": 40, "onset_of_direct_absorption_at_1_per_μm_eV": 4.44, "onset_above_band_gap_eV": 0.12, "onset_of_direct_absorption_at_10_per_μm_eV": 5.64, "direct_absorption_at_589_nm_per_μm": 0, "efficiency_of_an_ideal_solar_cell_0.5_μm_thick_by_direct_absorption_percent": 0.0}, "ground_state": {"method": "r²SCAN+U", "program": "dft", "energy_above_hull_meV_per_atom": 0, "magnetic_order": "antiferromagnetic"}, "notes_on_the_results": {"notes": ["Every transition is moved up by 1.53 eV, which makes the least direct gap 4.39 eV, as in HSE06. The band gap in HSE06 is 4.32 eV, and without phonons nothing is absorbed between the two.", "The transition across r²SCAN+U's least direct gap is forbidden or nearly so: its Kane energy 2|p|²/m is under 0.01 eV. The first transition at that point whose mean Kane energy is 1 eV or more lies 2.58 eV higher.", "The polarisations' onsets lie close together: their spread, from where one reaches 1 per μm to where all do, is 0.02 eV.", "Up to 11 eV, the mean ε₂, smoothed, has a peak of 3.7 at 7.5 eV.", "The order of its spins splits polarisations that the given structure makes alike, so the spread of the onsets is unsure, and the birefringence may owe something to that order."]}, "run_times": {"this_property": ["HSE06 single point with band energies (24 atoms, 30 k-points, bands at 6 k-points, spin-polarised): 7.5 min on 16 vCPUs (AMD EPYC).", "r²SCAN+U single point with independent-particle optics, 2 runs (24 atoms, 144 k-points, spin-polarised): 16 s (1 k-point for the optics, 55 empty bands) and 12 min (80 empty bands) on 16 vCPUs.", "Together these used 5.3 vCPU-hours."]}}